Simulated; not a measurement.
{"formula": "KIn4I5", "space_group": "I4/m", "property": "refractive index and optical absorption", "method": {"name": "r²SCAN+rVV10 by independent particles, moved to HSE06's gap, without excitons, local fields, phonons or spin–orbit coupling", "program": "dft", "known_error": "In our tests on 54 crystals with direct gaps over 1.2 eV, it missed the refractive index measured below the gap by 3% on average, while Abbe numbers were about a quarter too high, and absorption near the edge was often only half the measured."}, "notes": ["The onsets share the error of HSE06's gap. In our tests on 31 oxides and halides of Zn, Cd, Ga, In, Ge, Sn or Sb, HSE06's gap was nearly always narrower than the measured one, by 0.55 eV on average.", "Coordinates of k are in the reciprocal axes of the conventional cell.", "The remaining notes are on the crystal's structure and ground state.", "The gap of a halide in r²SCAN+rVV10 is typically 25 to 35% too narrow, by our tests."], "caution": "Some of these results are doubtful; see the notes after them.", "values": {"refractive_index_at_long_wavelengths": 2.48, "electronic_permittivity": 6.16, "refractive_index_at_589_nm": 2.93, "refractive_index_at_589_nm_by_polarisation": {"across c": 2.85, "along c": 3.08}, "birefringence_at_long_wavelengths": 0.067, "birefringence_at_589_nm": 0.234, "abbe_number": null, "onset_of_direct_absorption_at_1_per_μm_eV": 2.09, "onset_above_band_gap_eV": 0.02, "onset_of_direct_absorption_at_10_per_μm_eV": 2.75, "direct_absorption_at_589_nm_per_μm": 1.4, "efficiency_of_an_ideal_solar_cell_0.5_μm_thick_by_direct_absorption_percent": 20.3}, "structure": {"cell": {"a": 10.943, "c": 6.903}, "sites": [["K", "2a", 0, 0, 0], ["In", "8h", 0.2002, 0.3978, 0], ["I", "2b", 0, 0, 0.5], ["I", "8h", 0.0998, 0.6992, 0]], "relaxed_in": "r²SCAN+rVV10", "starting_structure": "a calculated one from the Alexandria database"}, "ground_state": {"method": "r²SCAN+rVV10", "program": "dft", "energy_above_hull_meV_per_atom": 53, "magnetic_order": "none"}, "notes_on_the_results": {"notes": ["Every transition is moved up by 0.34 eV, which makes the least direct gap 2.06 eV, as in HSE06. That is also its band gap.", "The transition across r²SCAN+rVV10's least direct gap, at the zone-boundary point k = (0.5, 0, 0.5), is allowed: its Kane energy 2|p|²/m is 1.11 eV, as a mean over polarisations (0.69 across c and 2.0 along c).", "The polarisations' onsets lie close together: their spread, from where one reaches 1 per μm to where all do, is 0.04 eV.", "Up to 9 eV, the mean ε₂, smoothed by 0.1 eV, has peaks of 9.7 at 3.8 eV, 8.9 at 4.8 eV and 4.6 at 7.1 eV.", "Light of 589 nm lies above the direct gap, so the index there is the real part of a complex one, which we haven't tested and which can change fast with the wavelength. The mean index rises by 0.3133 from 656 to 486 nm, for an Abbe number of 6.1, which doesn't count, since the crystal absorbs at or near those wavelengths.", "Sunlight (AM1.5G) offers 13.2 mA/cm² above the band gap of 2.06 eV, of which a film 500 nm thick on a mirror, with no reflection at its front, absorbs 12.5. With only the radiative loss of a perfect absorber with that gap, a film's efficiency would be 20.3%.", "Spin–orbit coupling, which is left out, narrows the least direct gap by 0.06 eV, and may move the onsets by as much."]}, "run_times": {"this_property": ["HSE06 single point with band energies (10 atoms, 45 k-points, bands at 2 k-points): 27 s on 16 vCPUs (Intel Xeon).", "r²SCAN+rVV10 single point with independent-particle optics (10 atoms, 45 k-points, 142 bands, k·p interpolation between the k-points): 85 s on 4 vCPUs (Intel Xeon).", "r²SCAN+rVV10 single point with independent-particle optics (10 atoms, 45 k-points, 1 k-point for the optics, 23 empty bands): 53 s on 4 vCPUs (Intel Xeon).", "Together these used 16 vCPU-minutes."]}}